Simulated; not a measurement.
{"formula": "Ba5InAl5", "space_group": "P-6m2", "property": "orbital make-up of the electronic states", "method": {"name": "r²SCAN, with Löwdin's projections of the states", "program": "our DFT code", "known_error": "In our tests on 61 crystals, our DFT code and VASP agreed within 0.05 eV on a centre and 1 point on a share nine times in ten, but another choice of orbitals often changes a share by 10 to 60% of itself, and typically moves a centre by 0.1 eV, or by 0.3 for an early metal's d and 0.7 for a metal's p."}, "notes": ["Our DFT code projects the states on free atoms' orbitals, made orthogonal by Löwdin's method, and our own script averages over energy, so counts and shares are approximate.", "A shell's centre is the mean energy of the middle 80% of its filled states, over all its element's atoms, and its marks are the means around their 10% and 90% points. Its count includes its share of the bonds, so a formally empty shell has one too.", "Energies are from the Fermi level, and states are counted down to −17 eV. A shell may have gaps between its marks, so its centre is a mean and needn't be a level. Weight in a distant band can pull a mark far out, and the centre too.", "Densities of states are of both spins, and are converged to about 5%, except beside narrow peaks and in dips. Those at the Fermi level are averaged over about 0.1 eV, so beside a steep edge they take in its tail.", "The rest of the states lies in shells that aren't named, such as most elements' outer s, or in no orbital, as between the atoms. Most metals' empty p shells aren't projected on, so their neighbours' counts and shares take in part of that weight.", "The empty d shell of Ba is projected on for the shares, and not for the counts.", "The d shell of Ba is wide enough to take in part of the neighbours' states, so its weight at the Fermi level can be too high.", "These states are calculated without spin–orbit coupling, which would split Ba 5p and In 5p.", "The remaining notes are on the crystal's structure and ground state.", "r²SCAN can give a metal moments that are too large, or that the real one lacks, and can choose the wrong order."], "caution": "The crystal's structure or ground state is in some doubt; see the notes after the results.", "structure": {"cell": {"a": 6.073, "c": 11.383}, "sites": [["Ba", "1a", 0, 0, 0], ["Ba", "2h", "1/3", "2/3", 0.3321], ["Ba", "2i", "2/3", "1/3", 0.2066], ["In", "1c", "1/3", "2/3", 0], ["Al", "2g", 0, 0, 0.326], ["Al", "3k", 0.8229, 0.1771, 0.5]], "relaxed_in": "r²SCAN", "starting_structure": "a calculated one, made by putting other elements into a structure from the Materials Project or the Crystallography Open Database and relaxing it with the learned potential PET-OMat"}, "values": {"filled_shells": {"Ba 5p": {"electrons_per_atom": 6.0, "centre_eV": -14.12, "lower_mark_eV": -14.6, "upper_mark_eV": -13.7}, "In 5s": {"electrons_per_atom": 1.7, "centre_eV": -4.74, "lower_mark_eV": -5.2, "upper_mark_eV": -4.1}, "In 5p": {"electrons_per_atom": 3.3, "centre_eV": -0.62, "lower_mark_eV": -2.6, "upper_mark_eV": -0.1}, "Al 3p": {"electrons_per_atom": 2.6, "centre_eV": -2.19, "lower_mark_eV": -6.8, "upper_mark_eV": -0.5}}, "states_at_the_fermi_level_per_eV_per_atom": 0.53, "mean_states_per_eV_per_atom_in_ranges_from_the_fermi_level": {"−1.5 to 0 eV": 0.73, "−0.3 to 0 eV": 0.64, "0 to 0.3 eV": 0.48, "0 to 1.5 eV": 0.59}, "shares_at_the_fermi_level_percent": {"Ba 5d": 41, "Al 3p": 29, "In 5p": 22, "the rest": 9}, "states_at_the_fermi_level_per_eV_per_atom_of_its_element": {"Ba 5d": 0.47, "In 5s": 0.007, "In 5p": 1.26, "Al 3p": 0.33}}, "ground_state": {"method": "r²SCAN", "program": "our DFT code", "energy_above_hull_meV_per_atom": 0, "magnetic_order": "ferromagnetic", "kind_of_order_is_decided_in_this_method": false}, "notes_on_the_results": {"notes": ["Within 1.5 eV of the Fermi level the density of states, per eV and atom and averaged over about 0.1 eV, is highest (0.97) at +0.80 eV. Within 1.5 eV of the Fermi level it is lowest (0.32) at +0.40 eV.", "The remaining notes are on the crystal's structure and ground state.", "The magnetic order is undecided, since the lowest states are too close to rank with confidence."]}, "run_times": {"this_property": ["Our DFT code, r²SCAN single point with density of states, 4 runs (11 atoms, 1,014-point k-mesh for the density of states, spin-polarised): from 75 s (147 k-points) to 2.0 min (500 k-points) on 16 vCPUs (AMD EPYC), summing to 6.1 min.", "Of these, the runs added for the analysis of the shells (methods run: r²SCAN) used 46 vCPU-minutes.", "Of these, the runs added for the analysis of the Fermi level (methods run: r²SCAN) used 52 vCPU-minutes.", "A calculation may also rest on runs that weren't added for it."]}}